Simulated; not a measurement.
{"formula": "NaPdPS4", "space_group": "I4/mcm", "property": "large polarons", "method": {"name": "r²SCAN, by Fröhlich's model and Feynman's solution of it, from the band masses, the Born charges and the vibrations at Γ", "program": "dft", "known_error": "In our tests on six simple semiconductors and halides, the electrons' coupling lay within 20% of the value that follows from measurements in five (listed by Devreese, arXiv:cond-mat/0004497) and was half of it in CuCl (whose measured phonon we took from memory), and holes, edges of d or f bands and compounds of Pb, Bi or Po weren't tested."}, "notes": ["Masses are in electron masses, at the polar phonons' energy from each band edge, and α is the Fröhlich coupling. The model leaves out short-range forces, which can trap a carrier whatever its α.", "Here k is in the reciprocal vectors of the cell that is given.", "The remaining notes are on the crystal's structure and ground state.", "The gap in r²SCAN is typically 20 to 30% too narrow, by our tests."], "caution": "Some of these results are doubtful; see the notes after them.", "structure": {"cell": {"a": 7.35, "c": 12.362}, "sites": [["Na", "4a", 0, 0, 0.25], ["Pd", "4d", 0, 0.5, 0], ["P", "4b", 0, 0.5, 0.25], ["S", "16l", 0.1497, 0.6497, 0.1415]], "relaxed_in": "r²SCAN", "starting_structure": "a measured one from the Crystallography Open Database"}, "values": {"electron_frohlich_coupling": 1.53, "electron_polaron_binding_meV": 38, "electron_polaron_mass_m_e": 0.72, "hole_frohlich_coupling": 2.27, "hole_polaron_binding_meV": 58, "hole_polaron_mass_m_e": 2.3, "mean_longitudinal_polar_phonon_meV": 25}, "ground_state": {"method": "r²SCAN", "program": "dft", "energy_above_hull_meV_per_atom": 0, "magnetic_order": "none"}, "notes_on_the_results": {"notes": ["ε∞ is 5.18 and ε₀ is 8.07, and 1/ε∞ − 1/ε₀, as a mean over directions, is 0.0740. The longitudinal polar modes that screen most lie between 14 and 73 meV. One mean stands for them only roughly.", "Electrons, at the zone-boundary point k = (0.5, 0.5, 0): the conductivity mass is 0.52, and α uses ⟨√m⟩² = 0.63. Summed over the polar modes, α is 1.53, and with a mean phonon of 24 meV the length √(ħ/2mω) is 15.8 Å. The polaron is bound by 37.8 meV, and its mass is 0.72. With the band's anisotropy, the coupling is taken to add to the polaron's mass as α = 1.75 would in a round band. By direction and band, the masses run from about 0.29 to 2.9 or more, so one mass stands for them only roughly.", "Holes, at the zone-boundary point k = (0, 0, 1): the conductivity mass is 1.5, and α uses ⟨√m⟩² = 1.5. Summed over the polar modes, α is 2.27, and with a mean phonon of 25 meV the length √(ħ/2mω) is 10.0 Å. The polaron is bound by 58.4 meV, and its mass is 2.3.", "With so narrow a calculated gap, ε∞ and a light band's mass can be far off, and the polarons' values with them."]}, "run_times": {"this_property": ["r²SCAN DFPT Γ-point phonons, permittivity and Born charges with their ground state (14 atoms, 75 k-points, further k-points of its own for the field's response): 40 s on 16 vCPUs (AMD EPYC).", "r²SCAN single point with band energies (14 atoms, 3×3×3 k-mesh, bands at 42 k-points): 15 s on 4 vCPUs (AMD EPYC).", "r²SCAN single point with band energies (14 atoms, 3×3×3 k-mesh, bands at 49 k-points): 8 s on 16 vCPUs (AMD EPYC).", "Together these used 14 vCPU-minutes."]}}